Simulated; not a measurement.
{"material": "amorphous SiO₂/largely crystalline HfO₂ with an oxide layer of 50% Al and 50% Y", "family": "dipole layers between amorphous silica and largely crystalline hafnia", "design": {"dopant": "Y", "codopant": "Al", "share": 50}, "added_cations_1e14_per_cm2": {"Al": 3.63, "Y": 3.63}, "method": "Learned potentials made this structure. NEP89 quenched the two films, and PET-MAD relaxed them, and then, with every mass set to 25 u, melted the middle of the stack at 5000 K, held it at 3200 K for 4.5 ps, cooled it to 1400 K in 9 ps and then to 100 K, and relaxed it. r²SCAN at 500 eV (PAW, Γ point, dipole correction) then relaxed it for up to 12 steps, towards 0.12 eV/Å. Atoms tagged 0 stayed where the potentials put them, and those tagged 2 moved as one body. The undoped stacks' and crystalline oxides' values were calculated beforehand in the DFT code, with the same PAW files. A threshold shift is the vacuum step of a blank, which is the same stack with a layer of HfO₂, less this stack's.", "check_against_measurements": "This method missed its check: for six elements, differences between mean shifts were 0.32 V off, where 0.25 was allowed and predicting no change gives 0.44. That supports a large change's direction, and not its size. The other quantities are unchecked. Measured with Al alone, in other stacks: +40 mV for each 10¹⁴/cm² (Suarez-Segovia et al., IEEE Electron Device Letters), and +0.12 V for 0.56 nm of its oxide (Zheng et al., IEEE Transactions on Electron Devices, 2022). Measured with Y alone, in other stacks: −0.14 V for 0.1 nm of its oxide, and −0.22 V for 0.7 nm (Zheng et al., IEEE Transactions on Electron Devices, 2022).", "limits": "There is no silicon channel, gate metal or fixed charge, and the layer was put at the interface by hand. The potentials have no explicit long-range electrostatics. PET-MAD's energies favour large dipoles more than r²SCAN's do, so it probably exaggerates differences between layers. The slab's free faces can set its gap. The melt's height is fixed by an assumed volume for each oxide, which the added thickness mostly repeats.", "note": "This is one small glass. Its step scatters from glass to glass by 0.6 to 1.2 V, depending on the layer, so only the mean of many is a prediction. A state's shares are as the DFT code divides it among the atoms, and another division would give other shares.", "zero_of_the_shifts": "The blank only adds HfO₂ to HfO₂, which should shift nothing, yet its vacuum step lies 0.26 ± 0.05 V from that of the stack with no layer, for an unknown cause. So the zero of these shifts is unsure by about that much, and those from the blank were mostly more negative than the measured ones. This layer's mean shift is negative from the blank and positive from the stack with no layer, so the calculation doesn't show which way it moves a threshold.", "threshold_shift_of_all_cells_V": {"mean": -0.181, "standard_error": 0.07, "cells": 128, "mean_from_the_stack_with_no_layer": 0.084}, "r2SCAN": {"vacuum_step_hafnia_less_silica_eV": -1.629, "slab_gap_eV": 4.054, "highest_filled_state_shares": {"O": 0.93, "Si": 0.01, "Hf": 0.0, "Y": 0.06, "Al": 0.0}, "lowest_empty_state_shares": {"O": 0.4, "Si": 0.0, "Hf": 0.6, "Y": 0.0, "Al": 0.0}, "threshold_shift_V": 0.713, "largest_force_left_eV_per_angstrom": 0.105, "dopants": {"Al": {"effective_coordination_number": 3.89, "oxygen_bond_angstrom": 1.762, "share_of_its_oxygens_on_Si": 0.33, "share_of_its_oxygens_on_Hf": 0.5}, "Y": {"effective_coordination_number": 4.33, "oxygen_bond_angstrom": 2.23, "share_of_its_oxygens_on_Si": 0.44, "share_of_its_oxygens_on_Hf": 0.44}}, "Si_O_Si_bridges": 43, "oxygens_on_one_Si": 10, "O_O_bonds": 0}, "structure_from_the_learned_potentials": {"cell_angstrom": [10.5, 10.5, 29.0], "elements": "O O O O O O O O O O Si O O Si O Si O Si Si Si O O Si O Si Si O O O O O O O O O Si Si Si Si O O O O Si Si Si Si O O O O O O Si O Si Si Si O Si Si O O O Si O O O O O O O O O Hf O O Hf O O O O Hf Hf O Hf Hf O O O O O O O Hf Hf Hf O O O Hf O O O O Hf O O O O O Hf Hf O O O O Hf O O O Hf Hf O O Hf Hf O O O Hf O Hf O O Hf Hf O Hf O Hf O O O Y Y Al O O O O O O O O O Y O Y O Al O Al Al", "tags": "11111101011001100110110011000111111010000000110010101101010001010100000021221212222211112112111112211221111222121222221121212211222221111121221111111111111111111111", "positions_angstrom": [[1.995, 5.283, 11.601], [3.496, 6.612, 13.411], [9.87, 10.276, 11.056], [1.472, 0.593, 10.012], [9.984, 4.95, 11.092], [10.018, 3.691, 16.337], [4.453, 9.65, 6.876], [9.845, 0.935, 16.375], [8.537, 1.467, 6.428], [8.234, 6.812, 10.958], [3.483, 5.618, 12.14], [7.376, 3.233, 5.115], [0.946, 4.693, 7.117], [4.107, 2.623, 12.362], [5.975, 0.13, 10.743], [6.876, 3.673, 9.038], [5.668, 2.308, 6.64], [6.347, 0.716, 12.208], [1.794, 2.155, 10.421], [7.638, 4.477, 6.156], [7.567, 4.589, 10.123], [6.98, 2.111, 9.475], [7.037, 1.801, 5.9], [3.736, 7.984, 8.936], [0.282, 2.283, 16.354], [0.06, 10.362, 9.618], [4.227, 7.091, 6.529], [0.634, 2.072, 6.708], [2.06, 8.692, 7.01], [9.728, 9.996, 13.8], [4.164, 4.22, 12.609], [4.265, 6.139, 10.805], [7.95, 0.952, 12.584], [0.882, 2.844, 11.593], [7.504, 2.911, 15.072], [10.15, 5.696, 7.14], [7.102, 7.742, 11.638], [1.544, 3.213, 7.446], [5.978, 0.838, 9.287], [6.539, 0.26, 5.523], [0.088, 8.867, 8.842], [5.784, 6.479, 8.505], [7.687, 3.846, 7.654], [4.573, 2.698, 7.766], [6.223, 8.742, 14.185], [4.894, 7.131, 9.714], [0.469, 8.68, 7.26], [9.09, 5.178, 6.015], [5.948, 8.02, 10.556], [5.279, 3.87, 8.68], [5.883, 10.203, 13.424], [10.352, 9.984, 6.484], [3.316, 2.284, 10.974], [9.007, 10.171, 12.386], [9.738, 0.863, 8.615], [0.68, 4.426, 12.036], [5.798, 6.813, 6.898], [8.872, 5.558, 10.141], [4.536, 1.378, 8.722], [9.944, 0.983, 7.014], [3.575, 8.362, 7.346], [7.945, 9.029, 12.035], [6.461, 5.6, 6.069], [3.495, 1.781, 13.564], [6.073, 9.755, 6.74], [5.667, 2.161, 12.269], [9.519, 5.755, 8.634], [6.605, 8.215, 6.588], [3.15, 3.108, 7.105], [6.627, 10.364, 8.155], [1.504, 2.949, 9.034], [10.481, 7.232, 6.743], [4.614, 1.198, 22.068], [4.388, 4.771, 18.204], [1.112, 7.92, 23.457], [1.109, 9.174, 21.874], [8.185, 10.146, 18.285], [6.36, 5.335, 22.357], [4.628, 1.998, 18.357], [1.114, 6.448, 22.07], [6.36, 3.96, 23.827], [8.108, 9.176, 21.874], [9.861, 5.337, 22.357], [4.613, 2.668, 23.459], [2.849, 7.752, 20.045], [1.092, 3.713, 19.712], [9.787, 0.914, 18.609], [8.104, 2.157, 18.223], [8.111, 6.451, 22.067], [9.928, 2.497, 19.926], [2.718, 2.492, 19.835], [1.114, 3.922, 21.877], [6.388, 7.738, 20.035], [6.292, 10.277, 20.134], [2.837, 6.338, 18.553], [1.114, 8.864, 19.777], [2.837, 0.936, 18.438], [2.863, 1.52, 23.885], [2.861, 3.961, 23.836], [9.875, 7.742, 19.921], [8.133, 3.616, 19.734], [9.857, 1.522, 23.884], [2.863, 6.772, 23.885], [6.349, 5.032, 20.122], [1.329, 2.434, 15.18], [6.412, 6.259, 18.485], [3.218, 6.269, 16.247], [6.361, 9.212, 23.833], [8.112, 1.203, 22.059], [4.612, 6.45, 22.066], [2.903, 10.302, 20.174], [9.859, 0.086, 22.358], [4.578, 3.512, 19.775], [6.36, 6.769, 23.884], [9.861, 6.771, 23.883], [4.617, 9.175, 21.872], [4.608, 3.923, 21.876], [2.861, 0.086, 22.357], [1.147, 7.501, 18.17], [6.394, 2.534, 20.008], [1.11, 1.198, 22.074], [4.628, 8.795, 19.787], [4.613, 7.92, 23.457], [9.859, 10.252, 20.266], [2.862, 9.213, 23.826], [8.111, 2.67, 23.453], [6.44, 1.02, 18.503], [9.897, 5.054, 20.127], [8.111, 3.928, 21.871], [6.366, 1.519, 23.882], [8.11, 7.92, 23.458], [9.86, 3.963, 23.829], [6.364, 0.083, 22.357], [2.807, 5.051, 20.212], [1.054, 10.228, 18.293], [9.893, 6.322, 18.376], [8.112, 8.801, 19.773], [9.911, 6.436, 16.224], [1.111, 2.671, 23.462], [4.393, 9.908, 18.088], [2.862, 5.333, 22.362], [9.856, 9.213, 23.83], [6.117, 5.578, 16.448], [1.201, 4.98, 18.106], [7.879, 0.894, 15.115], [8.099, 4.688, 15.848], [3.263, 7.499, 14.894], [3.271, 0.745, 16.26], [1.037, 2.199, 17.862], [4.65, 7.31, 18.318], [3.518, 3.727, 15.692], [6.165, 0.525, 16.478], [6.343, 7.486, 13.109], [8.086, 7.402, 18.189], [7.526, 8.936, 15.078], [4.757, 8.672, 15.149], [10.224, 8.604, 15.484], [8.165, 4.898, 18.15], [1.222, 4.982, 15.535], [1.656, 8.135, 15.015], [4.472, 4.954, 16.416], [0.412, 4.707, 13.593], [4.662, 10.144, 16.332], [3.05, 2.132, 15.168]]}, "structure_after_r2SCAN": {"cell_angstrom": [10.5, 10.5, 29.0], "elements": "O O O O O O O O O O Si O O Si O Si O Si Si Si O O Si O Si Si O O O O O O O O O Si Si Si Si O O O O Si Si Si Si O O O O O O Si O Si Si Si O Si Si O O O Si O O O O O O O O O Hf O O Hf O O O O Hf Hf O Hf Hf O O O O O O O Hf Hf Hf O O O Hf O O O O Hf O O O O O Hf Hf O O O O Hf O O O Hf Hf O O Hf Hf O O O Hf O Hf O O Hf Hf O Hf O Hf O O O Y Y Al O O O O O O O O O Y O Y O Al O Al Al", "tags": "11111101011001100110110011000111111010000000110010101101010001010100000021221212222211112112111112211221111222121222221121212211222221111121221111111111111111111111", "positions_angstrom": [[1.955, 5.124, 11.473], [3.386, 6.548, 13.246], [9.895, 10.266, 11.051], [1.504, 0.537, 9.947], [9.94, 4.779, 10.976], [9.784, 3.537, 16.106], [4.453, 9.65, 6.876], [9.629, 0.792, 16.169], [8.537, 1.467, 6.428], [8.291, 6.787, 10.973], [3.424, 5.515, 12.021], [7.376, 3.233, 5.115], [0.946, 4.693, 7.117], [4.093, 2.563, 12.275], [5.926, 0.075, 10.701], [6.876, 3.673, 9.038], [5.668, 2.308, 6.64], [6.311, 0.651, 12.156], [1.803, 2.092, 10.37], [7.638, 4.477, 6.156], [7.503, 4.632, 10.118], [6.98, 2.111, 9.493], [7.037, 1.801, 5.9], [3.736, 7.984, 8.936], [0.052, 2.137, 16.11], [0.062, 10.35, 9.603], [4.227, 7.091, 6.529], [0.634, 2.072, 6.708], [2.06, 8.692, 7.01], [9.627, 9.88, 13.76], [4.146, 4.158, 12.552], [4.216, 6.053, 10.711], [7.91, 0.901, 12.522], [0.863, 2.701, 11.559], [7.29, 2.768, 14.852], [10.15, 5.696, 7.14], [7.103, 7.691, 11.59], [1.544, 3.213, 7.446], [5.978, 0.838, 9.287], [6.539, 0.26, 5.523], [0.088, 8.867, 8.842], [5.784, 6.479, 8.505], [7.687, 3.846, 7.654], [4.573, 2.698, 7.766], [6.118, 8.64, 14.105], [4.868, 7.095, 9.693], [0.469, 8.68, 7.26], [9.09, 5.178, 6.015], [5.924, 7.96, 10.546], [5.279, 3.87, 8.68], [5.83, 10.119, 13.349], [10.352, 9.984, 6.484], [3.328, 2.278, 10.872], [8.973, 10.123, 12.334], [9.738, 0.863, 8.615], [0.634, 4.29, 11.922], [5.798, 6.813, 6.898], [8.856, 5.529, 10.114], [4.536, 1.378, 8.722], [9.944, 0.983, 7.014], [3.575, 8.362, 7.346], [7.884, 9.028, 11.921], [6.461, 5.6, 6.069], [3.414, 1.675, 13.402], [6.073, 9.755, 6.74], [5.648, 2.102, 12.231], [9.519, 5.755, 8.634], [6.605, 8.215, 6.588], [3.15, 3.108, 7.105], [6.627, 10.364, 8.155], [1.504, 2.949, 9.034], [10.481, 7.232, 6.743], [4.35, 0.96, 21.774], [4.177, 4.598, 17.924], [0.848, 7.682, 23.164], [0.846, 8.935, 21.581], [7.923, 9.974, 18.011], [6.097, 5.097, 22.064], [4.359, 1.816, 18.104], [0.85, 6.21, 21.776], [6.096, 3.722, 23.534], [7.844, 8.937, 21.581], [9.598, 5.099, 22.064], [4.35, 2.43, 23.166], [2.593, 7.548, 19.771], [0.842, 3.51, 19.426], [9.523, 0.737, 18.347], [7.84, 1.975, 17.949], [7.848, 6.213, 21.774], [9.672, 2.302, 19.652], [2.458, 2.288, 19.582], [0.851, 3.684, 21.584], [6.14, 7.528, 19.748], [6.026, 10.06, 19.86], [2.6, 6.156, 18.287], [0.862, 8.671, 19.478], [2.575, 0.755, 18.176], [2.6, 1.282, 23.592], [2.598, 3.723, 23.542], [9.626, 7.539, 19.634], [7.871, 3.428, 19.438], [9.593, 1.284, 23.591], [2.6, 6.534, 23.592], [6.101, 4.826, 19.834], [1.085, 2.251, 14.922], [6.168, 6.069, 18.198], [3.0, 6.118, 16.017], [6.097, 8.974, 23.539], [7.848, 0.965, 21.766], [4.348, 6.212, 21.772], [2.619, 10.088, 19.884], [9.596, -0.152, 22.065], [4.317, 3.322, 19.488], [6.097, 6.531, 23.591], [9.598, 6.533, 23.59], [4.354, 8.936, 21.579], [4.345, 3.685, 21.583], [2.598, -0.152, 22.064], [0.905, 7.332, 17.879], [6.136, 2.336, 19.742], [0.847, 0.96, 21.781], [4.377, 8.589, 19.5], [4.35, 7.681, 23.164], [9.61, 10.038, 19.974], [2.598, 8.974, 23.533], [7.848, 2.432, 23.16], [6.175, 0.842, 18.261], [9.634, 4.843, 19.838], [7.848, 3.689, 21.578], [6.102, 1.28, 23.589], [7.847, 7.682, 23.165], [9.596, 3.725, 23.535], [6.1, -0.155, 22.063], [2.569, 4.836, 19.923], [0.776, 10.029, 17.97], [9.634, 6.132, 18.104], [7.855, 8.598, 19.476], [9.73, 6.3, 15.992], [0.848, 2.433, 23.168], [4.138, 9.733, 17.82], [2.599, 5.095, 22.069], [9.593, 8.975, 23.536], [5.885, 5.425, 16.147], [0.966, 4.806, 17.845], [7.675, 0.75, 14.998], [7.883, 4.559, 15.532], [3.117, 7.398, 14.719], [3.006, 0.596, 16.026], [0.815, 2.047, 17.612], [4.405, 7.129, 18.042], [3.237, 3.582, 15.49], [5.886, 0.433, 16.246], [6.338, 7.395, 13.041], [7.839, 7.222, 17.905], [7.384, 8.836, 15.036], [4.608, 8.555, 14.97], [10.171, 8.535, 15.451], [7.908, 4.72, 17.856], [1.023, 4.847, 15.391], [1.569, 8.122, 14.885], [4.25, 4.798, 16.14], [0.303, 4.617, 13.445], [4.413, 10.031, 16.086], [2.803, 1.986, 14.948]]}, "run_times": ["melt and quench of 2 cells with the learned potential PET-MAD, 64 runs (164 atoms): 1,967 to 5,320 s each on 4 vCPUs (AMD EPYC, Intel Xeon).", "r²SCAN relaxation, 128 runs (164 atoms): 101 to 835 s each on 16 vCPUs (AMD EPYC, Intel Xeon).", "HSE06 single point, 4 runs (164 atoms): 487 to 615 s each on 16 vCPUs (AMD EPYC)."]}